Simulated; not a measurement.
{"material": "amorphous Zr₀.₇Mg₀.₃O₁.₇ on InGaAs₂", "family": "amorphous insulators on silicon, germanium and other cubic channels", "design": {"channel": "InGaAs2", "host": "Zr", "guest": "Mg", "share": 0.3, "nitrogen": 0}, "what": "one periodic stack of amorphous Zr₀.₇Mg₀.₃O₁.₇ and InGaAs₂(001), with two interfaces", "formula": "Ga24In24Mg16Zr37As40O102", "method": "A stack is periodic, with two abrupt interfaces on InGaAs₂(001), and has no native oxide, interlayer, hydrogen or fixed charge. Both of the channel's faces end in Ga and In. The insulator has just enough extra anions to take the electrons of the faces' cut bonds. The channel is an unstrained, ordered cell of eight atoms, and not a random alloy. The insulator was melted and quenched between the faces by the learned potential PET-MAD, with every mass set to 25 u, under restraints that keep the channel whole, its back bonds free of anions, the anions apart and the film unpolarised. Then r²SCAN relaxed it for up to about eight steps at one k-point, with the channel's inner planes held, and lined up the two sides by the potentials at their atoms. The insulator's edges are medians over 6 cells of the glass alone, which PET-MAD quenched and r²SCAN relaxed. They are from PBE0 with 1/ε∞ of exact exchange, in one snapshot of PET-MAD's zero-point and 300 K vibrations. The channel's edges are HSE06's at r²SCAN's lattice, with the valence edge raised as spin–orbit coupling raises r²SCAN's. The code is our DFT code, but for the channel's lattice and spin–orbit shift and the glass's ε∞, which are VASP's.", "check_against_measurements": {"summary": "This method failed its check, against internal photoemission from one group on 12 channels and photoemission from seven groups on silicon. Between channels, a change in the insulator's conduction edge over the channel's valence edge was 0.68 eV off (root mean square), where 0.5 was allowed and predicting no change gives 0.70. A change of insulator was 0.69 eV off for electrons, against 0.64, and 0.87 for holes, against 0.92. Without silica, both were about twice as far off as predicting no change. Against internal photoemission, the conduction edges of insulators other than silica lay 0.5 eV too low on silicon, on average, and 0.5 eV too high on germanium. Barriers for holes were 0.7 eV too high on average, and Al₂O₃'s and HfO₂'s on silicon 0.9 to 2.3 eV too high. Nine of the alloy channels weren't compared, SiGe among them. The channel's gap, which the barrier for electrons subtracts, is unchecked, as are the density, the permittivity and the bonds.", "properties": {}}, "caveats": ["The potential feels no long-range field, and it sets where the ions near the interface end up, and so the interface's dipole. Melting eight pairs again in r²SCAN moved their mean barriers by up to 0.7 eV, and the standard errors leave that out.", "A stack has a gap if r²SCAN gives it over 0.3 eV at its one k-point. The others are averaged in, and the mean is unsound if they are the majority.", "By our own rule, a cell is partly crystallised if its cations' strongest Bragg peak is over half a perfect crystal's. Glassy ones have 0.15 to 0.4 of it, and some lie between.", "The hybrid's gaps of these glasses can miss those of real films by about 2 eV either way. Silica's is 9.9 eV against a measured 8.9 (Afanas'ev and Stesmans, 2000)."], "this_stack": {"electron_barrier_ev": 2.415, "hole_barrier_ev": 2.781, "r2scan_gap_at_one_k_point_ev": 1.44}, "mean_of_all_stacks": {"electron_barrier_ev": 2.48, "hole_barrier_ev": 2.719, "percent_with_a_gap": 100.0}, "partly_crystallised": false, "strongest_bragg_peak_of_the_cations": 0.309, "mean_atom_of_the_channel_faces": {"bonds_to_insulator_anions": 2.25, "bonds_to_insulator_cations": 0.188, "bonds_along_the_face": 0.0, "share_with_under_four_bonds": 0.0}, "largest_force_left_ev_angstrom": 0.043, "quench_ps": 13.8, "structure_from_learned_potential": {"lattice_angstrom": [[11.782, 0.0, 0.0], [0.0, 11.782, 0.0], [0.0, 0.0, 31.307]], "sites_fractional": [["Ga", 0.0002, 0.0193, 0.4613], ["In", 0.2497, 0.2172, 0.4732], ["Ga", 0.0254, 0.4814, 0.4772], ["In", 0.2825, 0.8069, 0.485], ["Ga", 0.5117, 0.9885, 0.4711], ["In", 0.7149, 0.2171, 0.4796], ["Ga", 0.5221, 0.5232, 0.4695], ["In", 0.7387, 0.7178, 0.4655], ["As", 0.1272, 0.3622, 0.4264], ["As", 0.3962, 0.1177, 0.4238], ["As", 0.1218, 0.8734, 0.4267], ["As", 0.3844, 0.6446, 0.4294], ["As", 0.6192, 0.3723, 0.4257], ["As", 0.8714, 0.1379, 0.4215], ["As", 0.6223, 0.8666, 0.422], ["As", 0.9036, 0.611, 0.428], ["Ga", 0.9984, 0.2505, 0.3763], ["In", 0.2504, 0.9993, 0.3769], ["Ga", 0.0057, 0.7485, 0.3785], ["In", 0.2568, 0.507, 0.3799], ["Ga", 0.5027, 0.255, 0.3768], ["In", 0.7523, 0.0006, 0.3755], ["Ga", 0.4982, 0.7493, 0.3761], ["In", 0.7539, 0.4973, 0.3781], ["As", 0.1151, 0.125, 0.3293], ["As", 0.385, 0.375, 0.3293], ["As", 0.1151, 0.625, 0.3293], ["As", 0.385, 0.875, 0.3293], ["As", 0.6151, 0.125, 0.3293], ["As", 0.885, 0.375, 0.3293], ["As", 0.6151, 0.625, 0.3293], ["As", 0.885, 0.875, 0.3293], ["Ga", 0.0, 0.0, 0.2822], ["In", 0.25, 0.25, 0.2822], ["Ga", 0.0, 0.5, 0.2822], ["In", 0.25, 0.75, 0.2822], ["Ga", 0.5, 0.0, 0.2822], ["In", 0.75, 0.25, 0.2822], ["Ga", 0.5, 0.5, 0.2822], ["In", 0.75, 0.75, 0.2822], ["As", 0.1151, 0.375, 0.2352], ["As", 0.385, 0.125, 0.2352], ["As", 0.1151, 0.875, 0.2352], ["As", 0.385, 0.625, 0.2352], ["As", 0.6151, 0.375, 0.2352], ["As", 0.885, 0.125, 0.2352], ["As", 0.6151, 0.875, 0.2352], ["As", 0.885, 0.625, 0.2352], ["Ga", 0.0, 0.25, 0.1882], ["In", 0.25, 0.0, 0.1882], ["Ga", 0.0, 0.75, 0.1882], ["In", 0.25, 0.5, 0.1882], ["Ga", 0.5, 0.25, 0.1882], ["In", 0.75, 0.0, 0.1882], ["Ga", 0.5, 0.75, 0.1882], ["In", 0.75, 0.5, 0.1882], ["As", 0.1151, 0.125, 0.1411], ["As", 0.385, 0.375, 0.1411], ["As", 0.1151, 0.625, 0.1411], ["As", 0.385, 0.875, 0.1411], ["As", 0.6151, 0.125, 0.1411], ["As", 0.885, 0.375, 0.1411], ["As", 0.6151, 0.625, 0.1411], ["As", 0.885, 0.875, 0.1411], ["Ga", 0.9972, 0.0047, 0.0938], ["In", 0.2503, 0.2526, 0.0957], ["Ga", 0.9952, 0.5001, 0.0934], ["In", 0.2541, 0.7513, 0.0925], ["Ga", 0.5038, 0.997, 0.0941], ["In", 0.7507, 0.2562, 0.0931], ["Ga", 0.4939, 0.5101, 0.0948], ["In", 0.7555, 0.749, 0.0909], ["As", 0.1257, 0.3841, 0.0479], ["As", 0.3826, 0.1227, 0.0485], ["As", 0.1121, 0.878, 0.0478], ["As", 0.4025, 0.6437, 0.0424], ["As", 0.6176, 0.3969, 0.0507], ["As", 0.9006, 0.1451, 0.0457], ["As", 0.6324, 0.8945, 0.0433], ["As", 0.8875, 0.6201, 0.0414], ["Ga", 0.0372, 0.2512, 0.9959], ["In", 0.2262, 0.0228, 0.0029], ["Ga", 0.0213, 0.7407, 0.9979], ["In", 0.2332, 0.541, 0.0054], ["Ga", 0.513, 0.249, 0.0132], ["In", 0.7536, 0.0453, 0.9976], ["Ga", 0.5346, 0.7737, 0.9918], ["In", 0.7197, 0.5331, 0.9923], ["O", 0.6391, 0.3274, 0.5235], ["O", 0.4262, 0.8991, 0.5074], ["O", 0.6393, 0.1829, 0.986], ["O", 0.7085, 0.5348, 0.8574], ["O", 0.3467, 0.7992, 0.7913], ["O", 0.6842, 0.0529, 0.663], ["Zr", 0.1703, 0.3432, 0.7469], ["O", 0.2936, 0.838, 0.6152], ["O", 0.7424, 0.8181, 0.6843], ["O", 0.7143, 0.5824, 0.6752], ["O", 0.0645, 0.7227, 0.7188], ["O", 0.8755, 0.5885, 0.9173], ["O", 0.4633, 0.8458, 0.9477], ["O", 0.4295, 0.4647, 0.5136], ["O", 0.5735, 0.7371, 0.8397], ["O", 0.1443, 0.6687, 0.9726], ["O", 0.2385, 0.0019, 0.8571], ["Zr", 0.1187, 0.1568, 0.6507], ["O", 0.503, 0.9712, 0.6008], ["Zr", 0.6374, 0.6458, 0.8977], ["O", 0.3173, 0.702, 0.5428], ["O", 0.8136, 0.2667, 0.61], ["O", 0.6491, 0.2437, 0.8055], ["Zr", 0.5456, 0.1751, 0.8494], ["O", 0.1077, 0.1284, 0.9687], ["O", 0.8722, 0.2818, 0.8785], ["Zr", 0.2316, 0.0049, 0.7504], ["O", 0.1571, 0.4485, 0.6963], ["O", 0.8464, 0.0511, 0.9413], ["O", 0.3017, 0.7781, 0.8765], ["Zr", 0.1336, 0.8012, 0.5872], ["Mg", 0.4216, 0.8332, 0.5682], ["Zr", 0.9149, 0.4224, 0.9146], ["Mg", 0.939, 0.1973, 0.7187], ["O", 0.4352, 0.4717, 0.6769], ["O", 0.0381, 0.481, 0.7716], ["O", 0.095, 0.2361, 0.707], ["O", 0.5665, 0.7546, 0.5909], ["O", 0.5075, 0.8903, 0.681], ["Zr", 0.9318, 0.0384, 0.7956], ["Zr", 0.3817, 0.9225, 0.901], ["Zr", 0.118, 0.0542, 0.9044], ["O", 0.0468, 0.4393, 0.8704], ["O", 0.3014, 0.5804, 0.7739], ["Mg", 0.1772, 0.3615, 0.9078], ["O", 0.3456, 0.3589, 0.7491], ["O", 0.6063, 0.0823, 0.5019], ["O", 0.0979, 0.9439, 0.7884], ["Zr", 0.7389, 0.8372, 0.8235], ["O", 0.7829, 0.7569, 0.5277], ["O", 0.4759, 0.3192, 0.9608], ["O", 0.0398, 0.3545, 0.9506], ["O", 0.6443, 0.6848, 0.9657], ["O", 0.0842, 0.6741, 0.8751], ["O", 0.5578, 0.1989, 0.7245], ["Mg", 0.6775, 0.7029, 0.7273], ["Zr", 0.8719, 0.8862, 0.557], ["O", 0.1431, 0.5217, 0.516], ["O", 0.7777, 0.7816, 0.6064], ["Zr", 0.6362, 0.4249, 0.8194], ["O", 0.2415, 0.0649, 0.6098], ["O", 0.0142, 0.6929, 0.6292], ["O", 0.1816, 0.3635, 0.8128], ["O", 0.7468, 0.9941, 0.5852], ["Zr", 0.2283, 0.7112, 0.7367], ["O", 0.978, 0.4112, 0.6124], ["O", 0.5196, 0.2243, 0.5944], ["O", 0.2341, 0.2912, 0.6384], ["Zr", 0.5287, 0.3812, 0.5615], ["Mg", 0.3458, 0.3914, 0.8231], ["O", 0.6089, 0.4841, 0.9368], ["Zr", 0.2764, 0.4582, 0.6493], ["O", 0.2591, 0.6274, 0.6833], ["O", 0.2726, 0.4937, 0.9423], ["O", 0.8308, 0.5719, 0.6004], ["O", 0.7967, 0.1284, 0.7437], ["O", 0.2004, 0.033, 0.6888], ["O", 0.1948, 0.9009, 0.5373], ["O", 0.793, 0.3762, 0.9588], ["O", 0.1784, 0.5522, 0.6012], ["Zr", 0.6855, 0.6514, 0.5673], ["O", 0.9548, 0.1141, 0.6635], ["Zr", 0.6381, 0.8866, 0.6308], ["Mg", 0.023, 0.2772, 0.8387], ["Mg", 0.7487, 0.9671, 0.7225], ["O", 0.6419, 0.8662, 0.7644], ["O", 0.3335, 0.3436, 0.8842], ["Mg", 0.2181, 0.6439, 0.9135], ["O", 0.1103, 0.1067, 0.4895], ["O", 0.9891, 0.1941, 0.783], ["O", 0.2656, 0.9956, 0.9389], ["Zr", 0.8866, 0.5019, 0.746], ["Zr", 0.7046, 0.2799, 0.7413], ["O", 0.628, 0.6063, 0.5041], ["O", 0.9457, 0.4416, 0.5277], ["O", 0.9788, 0.078, 0.8586], ["Zr", 0.9303, 0.2861, 0.5625], ["O", 0.0499, 0.1745, 0.5837], ["Zr", 0.9268, 0.7465, 0.8982], ["O", 0.2763, 0.5576, 0.8562], ["O", 0.6632, 0.1664, 0.8993], ["O", 0.2357, 0.1644, 0.7694], ["O", 0.1221, 0.7086, 0.7969], ["Zr", 0.4425, 0.509, 0.7412], ["O", 0.5938, 0.4298, 0.7513], ["O", 0.8483, 0.2006, 0.5221], ["Zr", 0.5665, 0.1805, 0.6607], ["O", 0.2823, 0.1861, 0.5389], ["O", 0.0608, 0.8901, 0.8898], ["Zr", 0.2896, 0.5378, 0.5462], ["Zr", 0.4085, 0.6641, 0.8308], ["Mg", 0.5877, 0.4871, 0.6569], ["O", 0.9267, 0.5408, 0.6824], ["O", 0.0286, 0.7142, 0.5477], ["Zr", 0.6456, 0.3071, 0.9373], ["Mg", 0.0863, 0.5998, 0.6759], ["Zr", 0.4725, 0.8589, 0.7459], ["O", 0.9221, 0.9551, 0.5057], ["O", 0.7505, 0.7826, 0.8866], ["Mg", 0.4089, 0.1949, 0.7547], ["O", 0.7742, 0.0059, 0.8347], ["O", 0.1442, 0.209, 0.8793], ["Mg", 0.3433, 0.2046, 0.6017], ["Mg", 0.8227, 0.1032, 0.6282], ["O", 0.0197, 0.9256, 0.591], ["O", 0.4664, 0.6087, 0.8936], ["O", 0.409, 0.1274, 0.6618], ["O", 0.9363, 0.8039, 0.9565], ["O", 0.4099, 0.2267, 0.8181], ["Zr", 0.011, 0.5587, 0.5749], ["O", 0.3039, 0.8595, 0.7132], ["O", 0.4058, 0.0179, 0.7579], ["Zr", 0.1269, 0.5451, 0.8264], ["O", 0.8749, 0.9123, 0.7586], ["O", 0.366, 0.4292, 0.5903], ["O", 0.5607, 0.3435, 0.8754], ["Zr", 0.4274, 0.4464, 0.9174], ["O", 0.6597, 0.3348, 0.6682], ["Mg", 0.2572, 0.1722, 0.8342], ["Zr", 0.8241, 0.1135, 0.8861], ["Zr", 0.1581, 0.0659, 0.5511], ["O", 0.4765, 0.5023, 0.8135], ["Zr", 0.8477, 0.6901, 0.6553], ["Zr", 0.1561, 0.8347, 0.8419], ["Zr", 0.3482, 0.9598, 0.6547], ["Mg", 0.9646, 0.7696, 0.7673], ["O", 0.8545, 0.3456, 0.7078], ["O", 0.825, 0.658, 0.756], ["O", 0.61, 0.5022, 0.5942], ["O", 0.4863, 0.0228, 0.8692], ["O", 0.5092, 0.6768, 0.7398], ["O", 0.9027, 0.792, 0.8295], ["Mg", 0.5932, 0.079, 0.5633], ["O", 0.7877, 0.4051, 0.784], ["Zr", 0.8293, 0.4154, 0.6465]]}, "structure_after_r2scan": {"lattice_angstrom": [[11.782, 0.0, 0.0], [0.0, 11.782, 0.0], [0.0, 0.0, 31.307]], "sites_fractional": [["Ga", 0.9902, 0.011, 0.4607], ["In", 0.2386, 0.208, 0.4745], ["Ga", 0.0111, 0.4772, 0.4767], ["In", 0.2707, 0.7988, 0.4839], ["Ga", 0.5, 0.9818, 0.4702], ["In", 0.7018, 0.2106, 0.4797], ["Ga", 0.5093, 0.5136, 0.4692], ["In", 0.7241, 0.7078, 0.4643], ["As", 0.1197, 0.3571, 0.4274], ["As", 0.3886, 0.1164, 0.4239], ["As", 0.1144, 0.8676, 0.4259], ["As", 0.3783, 0.6406, 0.4285], ["As", 0.6116, 0.367, 0.4256], ["As", 0.8659, 0.1366, 0.422], ["As", 0.6153, 0.8624, 0.4217], ["As", 0.8955, 0.6094, 0.4275], ["Ga", 0.9948, 0.2463, 0.3764], ["In", 0.2459, 0.995, 0.3773], ["Ga", 0.0005, 0.7454, 0.3777], ["In", 0.2514, 0.5014, 0.3805], ["Ga", 0.4984, 0.2507, 0.3765], ["In", 0.7489, 0.997, 0.3761], ["Ga", 0.494, 0.7457, 0.3757], ["In", 0.7488, 0.4925, 0.3783], ["As", 0.1151, 0.125, 0.3293], ["As", 0.385, 0.375, 0.3293], ["As", 0.1151, 0.625, 0.3293], ["As", 0.385, 0.875, 0.3293], ["As", 0.6151, 0.125, 0.3293], ["As", 0.885, 0.375, 0.3293], ["As", 0.6151, 0.625, 0.3293], ["As", 0.885, 0.875, 0.3293], ["Ga", 0.0, 0.0, 0.2822], ["In", 0.25, 0.25, 0.2822], ["Ga", 0.0, 0.5, 0.2822], ["In", 0.25, 0.75, 0.2822], ["Ga", 0.5, 0.0, 0.2822], ["In", 0.75, 0.25, 0.2822], ["Ga", 0.5, 0.5, 0.2822], ["In", 0.75, 0.75, 0.2822], ["As", 0.1151, 0.375, 0.2352], ["As", 0.385, 0.125, 0.2352], ["As", 0.1151, 0.875, 0.2352], ["As", 0.385, 0.625, 0.2352], ["As", 0.6151, 0.375, 0.2352], ["As", 0.885, 0.125, 0.2352], ["As", 0.6151, 0.875, 0.2352], ["As", 0.885, 0.625, 0.2352], ["Ga", 0.0, 0.25, 0.1882], ["In", 0.25, 0.0, 0.1882], ["Ga", 0.0, 0.75, 0.1882], ["In", 0.25, 0.5, 0.1882], ["Ga", 0.5, 0.25, 0.1882], ["In", 0.75, 0.0, 0.1882], ["Ga", 0.5, 0.75, 0.1882], ["In", 0.75, 0.5, 0.1882], ["As", 0.1151, 0.125, 0.1411], ["As", 0.385, 0.375, 0.1411], ["As", 0.1151, 0.625, 0.1411], ["As", 0.385, 0.875, 0.1411], ["As", 0.6151, 0.125, 0.1411], ["As", 0.885, 0.375, 0.1411], ["As", 0.6151, 0.625, 0.1411], ["As", 0.885, 0.875, 0.1411], ["Ga", 0.9969, 0.0031, 0.0938], ["In", 0.2493, 0.2529, 0.0957], ["Ga", 0.9939, 0.4989, 0.0935], ["In", 0.253, 0.7514, 0.092], ["Ga", 0.5029, 0.9958, 0.0937], ["In", 0.7472, 0.2597, 0.0927], ["Ga", 0.4958, 0.5081, 0.0934], ["In", 0.7526, 0.7492, 0.0904], ["As", 0.1184, 0.3784, 0.0478], ["As", 0.3784, 0.1195, 0.0487], ["As", 0.107, 0.8739, 0.0468], ["As", 0.3962, 0.6393, 0.0407], ["As", 0.6197, 0.3993, 0.0474], ["As", 0.8928, 0.1393, 0.0464], ["As", 0.6235, 0.8879, 0.0413], ["As", 0.8794, 0.6131, 0.0419], ["Ga", 0.0268, 0.2417, 0.9973], ["In", 0.2243, 0.0179, 0.0026], ["Ga", 0.0101, 0.7336, 0.999], ["In", 0.2233, 0.5357, 0.005], ["Ga", 0.508, 0.2485, 0.0147], ["In", 0.7436, 0.0414, 0.9978], ["Ga", 0.5228, 0.7659, 0.9888], ["In", 0.724, 0.5345, 0.9829], ["O", 0.6246, 0.3205, 0.5235], ["O", 0.4129, 0.8915, 0.5055], ["O", 0.6271, 0.1753, 0.9852], ["O", 0.6825, 0.5303, 0.8532], ["O", 0.3291, 0.7865, 0.7878], ["O", 0.665, 0.0428, 0.6595], ["Zr", 0.1517, 0.3345, 0.7446], ["O", 0.2781, 0.8257, 0.6141], ["O", 0.731, 0.81, 0.6834], ["O", 0.6993, 0.5741, 0.6772], ["O", 0.0499, 0.7154, 0.7184], ["O", 0.8522, 0.5718, 0.9223], ["O", 0.4501, 0.8332, 0.9436], ["O", 0.4132, 0.4543, 0.512], ["O", 0.5352, 0.7296, 0.8414], ["O", 0.1298, 0.6602, 0.972], ["O", 0.2121, 0.9839, 0.8568], ["Zr", 0.1019, 0.1436, 0.651], ["O", 0.4898, 0.9576, 0.598], ["Zr", 0.6107, 0.639, 0.894], ["O", 0.3075, 0.6922, 0.5406], ["O", 0.8018, 0.2557, 0.6102], ["O", 0.6267, 0.2346, 0.8032], ["Zr", 0.5267, 0.1668, 0.8484], ["O", 0.1003, 0.1204, 0.9699], ["O", 0.8621, 0.2672, 0.8769], ["Zr", 0.2202, 0.992, 0.7501], ["O", 0.1346, 0.4364, 0.6936], ["O", 0.8348, 0.0458, 0.9411], ["O", 0.2739, 0.7633, 0.8743], ["Zr", 0.1178, 0.7919, 0.5879], ["Mg", 0.4087, 0.8225, 0.5667], ["Zr", 0.9028, 0.4065, 0.9146], ["Mg", 0.9181, 0.1835, 0.719], ["O", 0.4178, 0.4588, 0.6753], ["O", 0.0142, 0.472, 0.7706], ["O", 0.0755, 0.2226, 0.7075], ["O", 0.5507, 0.7422, 0.5902], ["O", 0.4931, 0.8784, 0.6795], ["Zr", 0.9286, 0.0152, 0.7994], ["Zr", 0.3622, 0.9072, 0.898], ["Zr", 0.1019, 0.0415, 0.9073], ["O", 0.0304, 0.426, 0.8703], ["O", 0.2779, 0.5672, 0.7737], ["Mg", 0.1621, 0.346, 0.9086], ["O", 0.3238, 0.3473, 0.7458], ["O", 0.5942, 0.0749, 0.5012], ["O", 0.0828, 0.9284, 0.786], ["Zr", 0.7416, 0.829, 0.8165], ["O", 0.7625, 0.7495, 0.5261], ["O", 0.4631, 0.3124, 0.9617], ["O", 0.0261, 0.3416, 0.951], ["O", 0.6329, 0.6825, 0.9604], ["O", 0.0568, 0.6583, 0.8759], ["O", 0.5341, 0.1947, 0.7218], ["Mg", 0.6611, 0.694, 0.7264], ["Zr", 0.8631, 0.868, 0.5553], ["O", 0.1239, 0.5252, 0.5159], ["O", 0.7615, 0.7685, 0.6051], ["Zr", 0.6115, 0.416, 0.8173], ["O", 0.2228, 0.0508, 0.6091], ["O", 0.0, 0.6843, 0.6301], ["O", 0.1592, 0.3531, 0.8107], ["O", 0.7358, 0.9794, 0.5841], ["Zr", 0.2126, 0.7017, 0.7373], ["O", 0.9629, 0.4049, 0.6117], ["O", 0.504, 0.2146, 0.5931], ["O", 0.2188, 0.2784, 0.6384], ["Zr", 0.5122, 0.3716, 0.561], ["Mg", 0.3228, 0.3794, 0.8237], ["O", 0.5963, 0.4761, 0.9338], ["Zr", 0.2598, 0.4462, 0.6478], ["O", 0.2457, 0.6127, 0.6854], ["O", 0.2549, 0.4805, 0.9425], ["O", 0.8144, 0.5609, 0.6005], ["O", 0.7667, 0.123, 0.736], ["O", 0.1889, 0.0239, 0.6887], ["O", 0.1768, 0.8858, 0.5363], ["O", 0.7788, 0.3595, 0.9566], ["O", 0.1626, 0.5467, 0.5998], ["Zr", 0.6699, 0.6405, 0.5667], ["O", 0.9393, 0.098, 0.6639], ["Zr", 0.6238, 0.8763, 0.6288], ["Mg", 0.0101, 0.2657, 0.8377], ["Mg", 0.7297, 0.9586, 0.7213], ["O", 0.6261, 0.852, 0.7634], ["O", 0.3161, 0.33, 0.8844], ["Mg", 0.1978, 0.6298, 0.9127], ["O", 0.1005, 0.0969, 0.4891], ["O", 0.9638, 0.1728, 0.7843], ["O", 0.2552, 0.9851, 0.9383], ["Zr", 0.8635, 0.4971, 0.7461], ["Zr", 0.6839, 0.272, 0.7391], ["O", 0.6155, 0.5958, 0.5029], ["O", 0.9317, 0.4334, 0.5269], ["O", 0.9651, 0.0543, 0.8611], ["Zr", 0.9163, 0.2773, 0.5624], ["O", 0.0327, 0.1644, 0.5839], ["Zr", 0.9087, 0.7345, 0.9011], ["O", 0.2518, 0.5414, 0.8562], ["O", 0.6474, 0.156, 0.8975], ["O", 0.2172, 0.1495, 0.77], ["O", 0.1043, 0.6956, 0.7975], ["Zr", 0.4188, 0.4998, 0.7396], ["O", 0.5697, 0.4228, 0.7497], ["O", 0.8356, 0.1918, 0.5217], ["Zr", 0.5505, 0.1715, 0.6591], ["O", 0.2649, 0.1721, 0.5396], ["O", 0.0479, 0.8734, 0.8988], ["Zr", 0.2743, 0.5302, 0.5448], ["Zr", 0.3812, 0.6533, 0.8312], ["Mg", 0.5718, 0.4798, 0.6572], ["O", 0.9089, 0.5351, 0.6833], ["O", 0.9948, 0.7133, 0.55], ["Zr", 0.6293, 0.2975, 0.9362], ["Mg", 0.0697, 0.5895, 0.6768], ["Zr", 0.4563, 0.8448, 0.7443], ["O", 0.9146, 0.9435, 0.5054], ["O", 0.7428, 0.7604, 0.8774], ["Mg", 0.3902, 0.1863, 0.754], ["O", 0.7599, 0.9935, 0.8337], ["O", 0.1274, 0.1945, 0.8787], ["Mg", 0.3265, 0.1889, 0.6009], ["Mg", 0.8094, 0.0901, 0.627], ["O", 0.0101, 0.9194, 0.5912], ["O", 0.4402, 0.5955, 0.8943], ["O", 0.3949, 0.1121, 0.6582], ["O", 0.9098, 0.7863, 0.9595], ["O", 0.3904, 0.2191, 0.8169], ["Zr", 0.9943, 0.5506, 0.5743], ["O", 0.2891, 0.8475, 0.7111], ["O", 0.3924, 0.0066, 0.7565], ["Zr", 0.1057, 0.5321, 0.8255], ["O", 0.8478, 0.8977, 0.7619], ["O", 0.3473, 0.4208, 0.5889], ["O", 0.5412, 0.3335, 0.8745], ["Zr", 0.4105, 0.4337, 0.9174], ["O", 0.6459, 0.3274, 0.6667], ["Mg", 0.2433, 0.1522, 0.8349], ["Zr", 0.8077, 0.1026, 0.8854], ["Zr", 0.1376, 0.0512, 0.5512], ["O", 0.4514, 0.4915, 0.8123], ["Zr", 0.8326, 0.6813, 0.6544], ["Zr", 0.12, 0.8233, 0.844], ["Zr", 0.333, 0.9473, 0.6539], ["Mg", 0.9561, 0.7614, 0.767], ["O", 0.8393, 0.3389, 0.7078], ["O", 0.8069, 0.6566, 0.7616], ["O", 0.5924, 0.4933, 0.5939], ["O", 0.4569, 0.0186, 0.8674], ["O", 0.4909, 0.6654, 0.737], ["O", 0.9182, 0.8101, 0.8312], ["Mg", 0.5816, 0.0675, 0.5625], ["O", 0.7637, 0.3979, 0.7822], ["Zr", 0.8145, 0.4045, 0.6468]]}, "definitions": "The barrier for holes is the channel's valence edge less the insulator's, and that for electrons is the insulator's conduction edge less the channel's. By our own rule, the glass's valence edge passes over one filled level for every 20 anions, which in oxides usually puts it 0.2 to 0.7 eV under the highest, and with nitrogen can put it further. Its conduction edge passes over up to as many empty levels that are spread over fewer than ten atoms.", "run_times": ["r²SCAN and HSE06 on the channel's crystal in our DFT code (8 atoms): 279 s on 16 vCPUs (AMD EPYC).", "melt, quench and vibrations of the glass with PET-MAD, 6 runs (108 atoms): 1,157 to 1,258 s each on 4 vCPUs (Intel Xeon).", "r²SCAN relaxation of the glass in our DFT code, 6 runs (108 atoms): 94 to 515 s each on 16 vCPUs (AMD EPYC, Intel Xeon).", "levels of the glass in our DFT code, once with HSE06 and twice with dielectric-dependent PBE0, 6 runs (108 atoms): 250 to 481 s each on 16 vCPUs (AMD EPYC).", "melt and quench of the insulator on the channel with PET-MAD, 10 runs (243 atoms): 586 to 1,120 s each on 16 vCPUs (Intel Xeon).", "r²SCAN relaxation of the stack in our DFT code, 10 runs (243 atoms): 229 to 443 s each on 16 vCPUs (AMD EPYC, Intel Xeon)."]}